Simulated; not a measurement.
{"series": "Capture at the (+3/+2) level of Si_In in bixbyite In₂O₃, alone and with a neighbouring defect", "what_changes": "the neighbour", "about": "These values are gathered from the members' own records, and the series may have further members that aren't given here. A pair of members is compared in the methods that have both. The methods disagree on it if two put it in opposite orders, each by more than any stated margin, and it's otherwise too close to tell if one is within that margin. Signs are counted likewise. A percentage is null where the mean size is within the margin. Agreement between methods doesn't show that they're right.", "quantities": [{"quantity": "the level above the valence band, in eV", "methods_and_checks": ["DFT, in supercells of 120 to 224 sites, with the screened hybrid HSE06, r²SCAN with 1/ε∞ of exact exchange (DD-r²SCAN), the middle-range hybrid HISS and plain r²SCAN. Each has its own band edges and its own curves, along the line between the two charges' minima. A small v is a vacancy. HSE06's levels passed their lab check, missing 55 measured ones, mostly in Si, Ge and GaN, by 0.13 eV on average (10% of the gap), while HISS's and r²SCAN's failed it. HSE06's differences within a host missed by 0.14 eV, nearly their own mean size, its only three in oxides were about 0.4 eV too shallow, and no gate oxide or silicon nitride was checked."], "members": [{"member": "Si_In–v_In", "note": "It lies on site 2 of In's 2 kinds (6 O at a mean 2.19 Å in the crystal) and site 2 of In's 2 kinds (6 O at a mean 2.19 Å in the crystal). Its own record has further notes. It's outside the gap in r²SCAN."}, {"member": "Al_In–Si_In", "note": "It lies on site 2 of In's 2 kinds (6 O at a mean 2.19 Å in the crystal) and site 2 of In's 2 kinds (6 O at a mean 2.19 Å in the crystal). Its own record has further notes. It's outside the gap in r²SCAN. The search for starts, in HSE06 or r²SCAN, met a state well under its own lowest Al_In–Si_In(+3), at this charge or another, in which the host had rearranged further or another defect had formed. That state wasn't taken as a start. The search for starts, in HSE06 or r²SCAN, met a state well under its own lowest Al_In–Si_In(+2), at this charge or another, in which the host had rearranged further or another defect had formed. That state wasn't taken as a start.", "HSE06": 0.23, "DD-r²SCAN": 0.79, "HISS": 0.72, "r²SCAN": -0.4}, {"member": "Si_In–Si_In", "note": "It lies on site 2 of In's 2 kinds (6 O at a mean 2.19 Å in the crystal) and site 2 of In's 2 kinds (6 O at a mean 2.19 Å in the crystal). Its own record has further notes. It's outside the gap in r²SCAN. The search for starts, in HSE06 or r²SCAN, met a state well under its own lowest Si_In–Si_In(+3), at this charge or another, in which the host had rearranged further or another defect had formed. That state wasn't taken as a start.", "HSE06": 0.3, "DD-r²SCAN": 0.85, "HISS": 0.78, "r²SCAN": -0.29}, {"member": "Si_In–Ti_In", "note": "It lies on site 2 of In's 2 kinds (6 O at a mean 2.19 Å in the crystal) and site 2 of In's 2 kinds (6 O at a mean 2.19 Å in the crystal). Its own record has further notes. It's outside the gap in r²SCAN. The search for starts, in HSE06 or r²SCAN, met a state well under its own lowest Si_In–Ti_In(+3), at this charge or another, in which the host had rearranged further or another defect had formed. That state wasn't taken as a start.", "DD-r²SCAN": 0.81, "HISS": 0.75, "r²SCAN": -0.34}, {"member": "Mo_In–Si_In", "note": "It lies on site 2 of In's 2 kinds (6 O at a mean 2.19 Å in the crystal) and site 2 of In's 2 kinds (6 O at a mean 2.19 Å in the crystal). Its own record has further notes.", "HSE06": 2.27, "DD-r²SCAN": 2.58, "HISS": 2.53, "r²SCAN": 1.66}]}, {"quantity": "the mean of the two charges' relaxation energies, in eV", "methods_and_checks": ["DFT, in supercells of 120 to 224 sites, with the screened hybrid HSE06, r²SCAN with 1/ε∞ of exact exchange (DD-r²SCAN), the middle-range hybrid HISS and plain r²SCAN. Each has its own band edges and its own curves, along the line between the two charges' minima. A small v is a vacancy. These missed their lab check: 20 in HSE06, mostly in GaN, were too large by 0.17 eV on average (53% of their mean), as an offset and not a factor, though changes within a host were good to 28%."], "members": [{"member": "Si_In–v_In", "note": "It lies on site 2 of In's 2 kinds (6 O at a mean 2.19 Å in the crystal) and site 2 of In's 2 kinds (6 O at a mean 2.19 Å in the crystal). Its own record has further notes. HSE06's and r²SCAN's rest on an extended curve.", "HSE06": 1.07, "DD-r²SCAN": 1.16, "HISS": 1.26, "r²SCAN": 0.6}, {"member": "Al_In–Si_In", "note": "It lies on site 2 of In's 2 kinds (6 O at a mean 2.19 Å in the crystal) and site 2 of In's 2 kinds (6 O at a mean 2.19 Å in the crystal). Its own record has further notes. HSE06's and r²SCAN's rest on an extended curve.", "HSE06": 1.1, "DD-r²SCAN": 1.16, "HISS": 1.26, "r²SCAN": 0.79}, {"member": "Si_In–Si_In", "note": "It lies on site 2 of In's 2 kinds (6 O at a mean 2.19 Å in the crystal) and site 2 of In's 2 kinds (6 O at a mean 2.19 Å in the crystal). Its own record has further notes. HSE06's and r²SCAN's rest on an extended curve.", "HSE06": 1.11, "DD-r²SCAN": 1.18, "HISS": 1.27}, {"member": "Si_In–Ti_In", "note": "It lies on site 2 of In's 2 kinds (6 O at a mean 2.19 Å in the crystal) and site 2 of In's 2 kinds (6 O at a mean 2.19 Å in the crystal). Its own record has further notes. HSE06's and r²SCAN's rest on an extended curve.", "HSE06": 1.09, "DD-r²SCAN": 1.17, "HISS": 1.27}, {"member": "Mo_In–Si_In", "note": "It lies on site 2 of In's 2 kinds (6 O at a mean 2.19 Å in the crystal) and site 2 of In's 2 kinds (6 O at a mean 2.19 Å in the crystal). Its own record has further notes. HSE06's, DD-r²SCAN's and r²SCAN's rest on an extended curve.", "HSE06": 1.01, "DD-r²SCAN": 1.08, "HISS": 1.17}]}, {"quantity": "the classical barrier to capturing an electron, in eV, where the level is in the gap and the curves give one under 2.5", "methods_and_checks": ["DFT, in supercells of 120 to 224 sites, with the screened hybrid HSE06, r²SCAN with 1/ε∞ of exact exchange (DD-r²SCAN), the middle-range hybrid HISS and plain r²SCAN. Each has its own band edges and its own curves, along the line between the two charges' minima. A small v is a vacancy. These missed their lab check: half of 16 in HSE06 were 0.12 to 2.3 eV where the measured activation energy is under 0.09, so a high one doesn't show that the real capture is slow."], "members": [{"member": "Si_In–v_In", "note": "It lies on site 2 of In's 2 kinds (6 O at a mean 2.19 Å in the crystal) and site 2 of In's 2 kinds (6 O at a mean 2.19 Å in the crystal). Its own record has further notes. HSE06's, DD-r²SCAN's and HISS's rest on an extended curve."}, {"member": "Al_In–Si_In", "note": "It lies on site 2 of In's 2 kinds (6 O at a mean 2.19 Å in the crystal) and site 2 of In's 2 kinds (6 O at a mean 2.19 Å in the crystal). Its own record has further notes. HSE06's, DD-r²SCAN's and HISS's rest on an extended curve."}, {"member": "Si_In–Si_In", "note": "It lies on site 2 of In's 2 kinds (6 O at a mean 2.19 Å in the crystal) and site 2 of In's 2 kinds (6 O at a mean 2.19 Å in the crystal). Its own record has further notes. HSE06's rests on an extended curve."}, {"member": "Si_In–Ti_In", "note": "It lies on site 2 of In's 2 kinds (6 O at a mean 2.19 Å in the crystal) and site 2 of In's 2 kinds (6 O at a mean 2.19 Å in the crystal). Its own record has further notes."}, {"member": "Mo_In–Si_In", "note": "It lies on site 2 of In's 2 kinds (6 O at a mean 2.19 Å in the crystal) and site 2 of In's 2 kinds (6 O at a mean 2.19 Å in the crystal). Its own record has further notes. HSE06's, DD-r²SCAN's and r²SCAN's rest on an extended curve.", "DD-r²SCAN": 0.01, "HISS": 0.01}]}, {"quantity": "the classical barrier to capturing a hole, in eV, where the level is in the gap and the curves give one under 2.5", "methods_and_checks": ["DFT, in supercells of 120 to 224 sites, with the screened hybrid HSE06, r²SCAN with 1/ε∞ of exact exchange (DD-r²SCAN), the middle-range hybrid HISS and plain r²SCAN. Each has its own band edges and its own curves, along the line between the two charges' minima. A small v is a vacancy. These missed their lab check: half of 16 in HSE06 were 0.12 to 2.3 eV where the measured activation energy is under 0.09, so a high one doesn't show that the real capture is slow."], "members": [{"member": "Si_In–v_In", "note": "It lies on site 2 of In's 2 kinds (6 O at a mean 2.19 Å in the crystal) and site 2 of In's 2 kinds (6 O at a mean 2.19 Å in the crystal). Its own record has further notes.", "DD-r²SCAN": 0.01, "HISS": 0.03}, {"member": "Al_In–Si_In", "note": "It lies on site 2 of In's 2 kinds (6 O at a mean 2.19 Å in the crystal) and site 2 of In's 2 kinds (6 O at a mean 2.19 Å in the crystal). Its own record has further notes.", "DD-r²SCAN": 0.03, "HISS": 0.05}, {"member": "Si_In–Si_In", "note": "It lies on site 2 of In's 2 kinds (6 O at a mean 2.19 Å in the crystal) and site 2 of In's 2 kinds (6 O at a mean 2.19 Å in the crystal). Its own record has further notes.", "DD-r²SCAN": 0.02, "HISS": 0.05}, {"member": "Si_In–Ti_In", "note": "It lies on site 2 of In's 2 kinds (6 O at a mean 2.19 Å in the crystal) and site 2 of In's 2 kinds (6 O at a mean 2.19 Å in the crystal). Its own record has further notes.", "DD-r²SCAN": 0.02, "HISS": 0.05}, {"member": "Mo_In–Si_In", "note": "It lies on site 2 of In's 2 kinds (6 O at a mean 2.19 Å in the crystal) and site 2 of In's 2 kinds (6 O at a mean 2.19 Å in the crystal). Its own record has further notes. HSE06's, DD-r²SCAN's, HISS's and r²SCAN's rest on an extended curve."}]}]}